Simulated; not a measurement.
{"formula": "PbIn2UBr8", "space_group": "P-1", "property": "electric field gradients and quadrupole couplings", "method": {"name": "r²SCAN+U (U = 1 eV on uranium)", "program": "dft", "known_error": "In our tests on 74 crystals, none a known magnet or with a U, 83 quadrupole couplings lay typically 10% from the measured ones, but small ones can be far off, and in four salts with nearly degenerate d orbitals Fe's Mössbauer splittings were mostly 1.6 to 3 times too large."}, "notes": ["The gradients are for atoms at rest. Vzz is the tensor's principal value of largest size. A coupling is the size of eQVzz/h, for the isotope's tabulated quadrupole moment Q (Stone, IAEA, INDC(NDS)-0833, 2021). A site's number counts its element's sites in the structure's order.", "Spin–orbit coupling is left out, which can move the gradients at and beside Pb, In and U. In our tests it moved some heavy elements' by next to nothing, and Bi's in Bi₂Se₃ by over half.", "We haven't compared a gradient at Pb with measurement, so the known error doesn't cover it.", "The gradients are those of the magnetic state, whose order, uneven filling of the orbitals or slight distortion can give a site a gradient or an asymmetry that the structure's symmetry forbids. Where it makes a site's atoms differ, the largest is given. An NQR line leaves out the hyperfine field of that order, which would split it.", "The remaining notes are on the crystal's structure and ground state.", "The ground state's moments on uranium are the spins alone, without the orbital moments that spin–orbit coupling brings. The real moments on uranium, and their order, may be quite different, or they may vanish.", "In our tests on UO₂, CeO₂ and CeF₃, the gap in r²SCAN+U was about 1 to 3 eV too narrow (against the measured gaps in Chen and Kaltsoyannis, J. Phys. Chem. C 126, 11426, 2022; Lukens et al., Chemical Science, 2023; and Itoh et al., Journal of Luminescence, 2009).", "r²SCAN+U can choose the wrong magnetic order, or give one to a crystal that really has none."], "caution": "Some of these results are doubtful; see the notes after them.", "structure": {"cell": {"a": 7.279, "b": 7.974, "c": 8.861, "alpha": 75.4, "beta": 73.37, "gamma": 74.83}, "sites": [["Pb", "1a", 0, 0, 0], ["In", "2i", 0.4393, 0.38, 0.2684], ["U", "1b", 0, 0, 0.5], ["Br", "2i", 0.17, 0.6484, 0.5546], ["Br", "2i", 0.2224, 0.6262, 0.0245], ["Br", "2i", 0.2519, 0.0713, 0.6562], ["Br", "2i", 0.2597, 0.062, 0.1916]], "relaxed_in": "r²SCAN+U (U = 1 eV on uranium)", "starting_structure": "a calculated one from the Alexandria database"}, "values": {"sites": {"Pb": {"Vzz_1e21_V_per_m2": -17.3, "asymmetry": 0.55}, "In": {"Vzz_1e21_V_per_m2": 6.61, "asymmetry": 0.71, "isotope": "115In", "quadrupole_coupling_size_MHz": 123, "highest_NQR_line_MHz": 19.7}, "U": {"Vzz_1e21_V_per_m2": null}, "Br1": {"Vzz_1e21_V_per_m2": 8.7, "asymmetry": 0.38, "Vzz_axis": "towards a neighbouring U", "isotope": "79Br", "quadrupole_coupling_size_MHz": 64.9, "highest_NQR_line_MHz": 33.2}, "Br2": {"Vzz_1e21_V_per_m2": 12.4, "asymmetry": 0.95, "Vzz_axis": "at 13° to its shortest bond (to Pb)", "isotope": "79Br", "quadrupole_coupling_size_MHz": 92.6, "highest_NQR_line_MHz": 52.9}, "Br3": {"Vzz_1e21_V_per_m2": -10.6, "asymmetry": 0.52, "Vzz_axis": "at 90° to its shortest bond (to U)", "isotope": "79Br", "quadrupole_coupling_size_MHz": 79.1, "highest_NQR_line_MHz": 41.3}, "Br4": {"Vzz_1e21_V_per_m2": -13.4, "asymmetry": 0.41, "Vzz_axis": "at 89° to its shortest bond (to U)", "isotope": "79Br", "quadrupole_coupling_size_MHz": 100, "highest_NQR_line_MHz": 51.5}}}, "ground_state": {"method": "r²SCAN+U", "program": "dft", "energy_above_hull_meV_per_atom": 61, "magnetic_order": "ferromagnetic", "kind_of_order_is_decided_in_this_method": false}, "notes_on_the_results": {"notes": ["In 10²¹ V/m², Vzz comes out as −5.01 (asymmetry 0.53) at U. That isn't given as a value, since the f shell may be partly filled, and this calculation can't be relied on for which of its orbitals are filled.", "By Löwdin's projections, Br2's p orbital along the axis of Vzz holds 1.71 electrons, and the two across it 1.85 each on average; Br3's p orbital along the axis of Vzz holds 1.84 electrons, and the two across it 1.73 each on average; Br4's p orbital along the axis of Vzz holds 1.86 electrons, and the two across it 1.73 each on average. These counts move charge from anions to cations, so they compare only between sites with like neighbours, and to about 0.03 electron. In our tests an imbalance of under 0.2 electron followed the gradient poorly.", "Where the asymmetry is near 1, Vzz's sign and axis say little.", "The remaining notes are on the crystal's structure and ground state.", "The crystal's relaxation moved far from the starting structure.", "The crystal's relaxation began in space group P2/m with 12 atoms in the primitive cell, and didn't keep that symmetry.", "The magnetic order is undecided, since the lowest states are too close to rank with confidence. The spins lie 7.3 Å or more apart and hardly couple, so they would be paramagnetic at all but the lowest temperatures.", "The electrons with a U may settle in several states, and this is the lowest that a search found in this cell. An order of f orbitals can distort a crystal far more here than it really does."]}, "run_times": {"this_property": ["r²SCAN+U single point with electric field gradients (12 atoms, 96 k-points, spin-polarised): 2.4 min on 16 vCPUs (Intel Xeon).", "r²SCAN+U single point (12 atoms, 96 k-points, spin-polarised): 92 s on 16 vCPUs (Intel Xeon).", "Together these used 62 vCPU-minutes."]}}